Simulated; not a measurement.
{"formula": "NiCuAl", "space_group": "P6_3/mmc", "property": "electric field gradients and quadrupole couplings", "method": {"name": "r²SCAN", "program": "our DFT code", "known_error": "In our tests on 74 crystals, 83 quadrupole couplings of various elements lay typically 10% from the measured ones, and within 25% four times in five, though small ones can be far off."}, "notes": ["The gradients are for atoms at rest. Vzz is the tensor's principal value of largest size. A coupling is the size of eQVzz/h, for the isotope's tabulated quadrupole moment Q (Stone, IAEA, INDC(NDS)-0833, 2021).", "The gradient at Ni is less sure than the known error says. In our repeats of gradients over 0.3 × 10²¹ V/m² that passed our other checks, our DFT code's and VASP's sizes differed by over a quarter at 17 of 48 sites of Ni and 12 of 44 of Ir, against 4% of all others."], "caution": "Some of these results are doubtful; see the notes after them.", "values": {"sites": {"Ni": {"Vzz_1e21_V_per_m2": 1.37, "asymmetry": 0.0, "isotope": "61Ni", "quadrupole_coupling_size_MHz": 5.35, "highest_NQR_line_MHz": 2.68}, "Cu": {"Vzz_1e21_V_per_m2": -2.31, "asymmetry": 0.0, "Vzz_axis": "along c (towards a neighbouring Cu)", "isotope": "63Cu", "quadrupole_coupling_size_MHz": 12.3, "highest_NQR_line_MHz": 6.15}, "Al": {"Vzz_1e21_V_per_m2": 1.22, "asymmetry": 0.0, "isotope": "27Al", "quadrupole_coupling_size_MHz": 4.34, "highest_NQR_line_MHz": 1.3}}}, "structure": {"cell": {"a": 4.062, "c": 4.964}, "sites": [["Ni", "2c", "1/3", "2/3", 0.25], ["Cu", "2a", 0, 0, 0], ["Al", "2d", "1/3", "2/3", 0.75]], "relaxed_in": "r²SCAN", "starting_structure": "a calculated one from the Alexandria database"}, "ground_state": {"method": "r²SCAN", "program": "our DFT code", "energy_above_hull_meV_per_atom": 93, "magnetic_order": "none"}, "notes_on_the_results": {"notes": ["By Löwdin's projections, Cu's d orbitals hold 9.72 electrons, and dxy + dx²−y² − (dxz + dyz)/2 − dz² is −0.01, with z along the axis of Vzz. These counts move charge from anions to cations, so they compare only between sites with like neighbours, and to about 0.03 electron. A positive imbalance makes Vzz more positive, but uneven p orbitals, which aren't counted, often outweigh it.", "At Ni and Al, a coarser mesh of k-points may change the gradient by up to a quarter, or by 0.04 × 10²¹ V/m² where it is small.", "The remaining notes are on the crystal's structure and ground state.", "Another structure of this formula, one from Alexandria in space group Cmcm, lies 56 meV per atom below the crystal."]}, "run_times": {"this_property": ["Our DFT code, r²SCAN single point with electric field gradients, 2 runs (6 atoms): 36 s (3,328 k-points) and 50 s (6,800 k-points) on 4 vCPUs (Intel Xeon).", "Our DFT code, r²SCAN single point (6 atoms, 1,440 k-points): 19 s on 4 vCPUs (Intel Xeon).", "Together these used 7.0 vCPU-minutes."]}}